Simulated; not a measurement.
{"formula": "NaV2O4", "space_group": "Pmc2_1", "property": "a calculation that gave no result", "of": {"calculation": "a fit to the energies of spin orders", "settings": {"transition": "Curie"}}, "method": {"name": "a fit to the energies of spin orders, for the crystal as relaxed in r²SCAN+U (U = 1 eV on V)", "program": "The DFT code for the ground state"}, "notes": ["The remaining notes are on the crystal's structure and ground state.", "In our tests on oxides, the gap in r²SCAN with a U missed measured ones by 0.5 eV on average, and was about as often too wide as too narrow.", "r²SCAN+U can choose the wrong magnetic order, or give one to a crystal that really has none.", "With a U, an order of the d orbitals can distort a crystal far more than it really does."], "structure": {"cell": {"a": 2.96, "b": 10.623, "c": 9.018}, "sites": [["Na", "2a", 0, 0.0988, 0], ["Na", "2b", 0.5, 0.3996, 0.4891], ["V", "2a", 0, 0.1422, 0.6802], ["V", "2a", 0, 0.3539, 0.1647], ["V", "2b", 0.5, 0.1424, 0.3263], ["V", "2b", 0.5, 0.3634, 0.8111], ["O", "2a", 0, 0.0366, 0.2627], ["O", "2a", 0, 0.2671, 0.3567], ["O", "2a", 0, 0.3274, 0.6718], ["O", "2a", 0, 0.3962, 0.9663], ["O", "2b", 0.5, 0.1039, 0.5286], ["O", "2b", 0.5, 0.1766, 0.8203], ["O", "2b", 0.5, 0.2296, 0.1358], ["O", "2b", 0.5, 0.4598, 0.2326]], "relaxed_in": "r²SCAN+U (U = 1 eV on V)", "starting_structure": "a calculated one from the Materials Project"}, "ground_state": {"method": "r²SCAN+U", "program": "dft", "energy_above_hull_meV_per_atom": 0, "magnetic_order": "ferromagnetic"}, "notes_on_the_results": {"notes": ["The calculation in r²SCAN+U (U = 1 eV on V) gave no ordering temperature. The couplings were to be fitted to the energies of collinear orders. 15 runs were made, in cells of up to 56 atoms, of which 3 are left out, for moments that changed their sizes or directions. The k-meshes have 54 to 84 points. That leaves too few to fix the couplings, so there are no values. Spins that turn over or change size with their order don't follow a Heisenberg model.", "The remaining notes are on the crystal's structure and ground state.", "The crystal's structure is within 0.1 Å of space group Pnma.", "The crystal's relaxation began in space group Pnma with 28 atoms in the primitive cell, and didn't keep that symmetry."]}, "run_times": {"this_calculation": ["r²SCAN+U single point, 15 runs (spin-polarised): from 20 s (28 atoms, 84 k-points) to 2.2 min (56 atoms, 54 k-points) on 16 vCPUs (AMD EPYC), summing to 14 min."]}}